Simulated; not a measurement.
{"formula": "HoAgSe2", "space_group": "P2_12_12_1", "property": "dielectric response", "method": {"name": "r²SCAN perturbation theory, at 0 K", "program": "our DFT code", "known_error": "In our tests against measurements, in r²SCAN, electronic permittivities over 5, in transition metals' compounds, were typically 16% too high (12 crystals), and static ones under 20 in those compounds were 13% off (10, mostly measured at room temperature), but no tested crystal had 4f in the core without being an oxide."}, "notes": ["The indices and the reflectance, at normal incidence, hold well below the gap and above the vibrations, and the polarisability is by Clausius and Mossotti's relation. A single permittivity is a mean over directions, and the single index and the reflectance follow from the mean electronic permittivity. The principal indices are listed lowest first, and the birefringence is their spread.", "Tensors have x along a and y in the plane of a and b, and a Born tensor is that of the atom at its site's listed position, with a row for each direction of the field. An element's sites are numbered in the structure's order.", "The listed frequencies are harmonic, at Γ and transverse, with each degenerate set given once. Stability away from Γ wasn't calculated.", "The static permittivity is for a cell that keeps its shape, so it leaves out any part from a piezoelectric strain.", "The remaining notes are on the crystal's structure and ground state.", "A real form can lie above another if it is made at high pressure or temperature. DFT can also misrank two forms, as r²SCAN puts rutile above anatase, and hcp Co above bcc.", "Ho is calculated as trivalent, with its 4f electrons held in the core, so their moment and levels are left out. Its PAW file is pslibrary's, regenerated with an added f projector that was set by agreement with VASP.", "r²SCAN puts Cu's and Ag's filled d levels too high, so such a compound's gap is typically 0.6 to 1.1 eV too narrow, and can close."], "values": {"static_permittivity": 16.7, "electronic_permittivity": 7.71, "ionic_permittivity": 9.01, "refractive_index": 2.78, "principal_refractive_indices": [2.696, 2.814, 2.817], "birefringence": 0.121, "reflectance_below_the_gap": 0.221, "electronic_polarisability_Å3_per_formula_unit": 16.2, "static_permittivity_tensor": [[18.0, 0, 0], [0, 14.9, 0], [0, 0, 17.2]], "electronic_permittivity_tensor": [[7.27, 0, 0], [0, 7.94, 0], [0, 0, 7.92]], "born_charges_e": [{"site": "Ag", "mean": 1.17, "tensor": [[0.9, -0.07, 0.03], [-0.05, 1.27, -0.04], [0.08, 0.08, 1.34]]}, {"site": "Ho", "mean": 4.15, "tensor": [[4.44, 0.31, -0.09], [-0.04, 3.83, -0.25], [0.12, -0.29, 4.19]]}, {"site": "Se1", "mean": -2.68, "tensor": [[-2.66, 0.11, 0.06], [0.14, -2.68, -1.01], [0.14, -1.0, -2.68]]}, {"site": "Se2", "mean": -2.65, "tensor": [[-2.68, 0, 0.29], [-0.02, -2.41, 0.09], [0.21, 0.13, -2.85]]}], "infrared_active_frequencies_cm-1": [33, 40, 50, 50, 51, 58, 60, 72, 74, 75, 78, 89, 89, 98, 99, 122, 124, 126, 132, 134, 138, 144, 145, 147, 155, 156, 165, 167, 173, 173, 195, 197, 207], "permittivity_that_each_adds": [0.06, 0.04, 0.21, 0.02, 0.02, 0.0, 0.02, 0.0, 0.01, 0.08, 0.13, 0.03, 0.0, 0.31, 0.0, 0.01, 2.54, 1.86, 0.42, 0.13, 0.0, 0.68, 1.1, 0.63, 0.02, 0.02, 0.36, 0.04, 0.23, 0.0, 0.0, 0.03, 0.01], "other_optical_frequencies_cm-1": [27, 39, 47, 57, 74, 114, 122, 128, 145, 162, 171, 178], "highest_polar_longitudinal_frequency_cm-1": 208}, "structure": {"cell": {"a": 4.21, "b": 6.806, "c": 13.708}, "sites": [["Ag", "4a", 0.0084, 0.2068, 0.1254], ["Ho", "4a", 0.2267, 0.7071, 0.1279], ["Se", "4a", 0.2272, 0.5879, 0.774], ["Se", "4a", 0.2324, 0.9886, 0.9735]], "relaxed_in": "r²SCAN", "starting_structure": "a calculated one from the Materials Project"}, "ground_state": {"method": "r²SCAN", "program": "our DFT code", "energy_above_hull_meV_per_atom": 8, "magnetic_order_without_4f_moments": "none"}, "notes_on_the_results": {"notes": ["Of the 9.01 that the ions add to the mean permittivity, 2.54 comes from the vibration at 124 cm⁻¹ (kinetic energy 56% Se and 43% Ho), 1.86 from that at 126 cm⁻¹ (67% Se and 28% Ho) and 1.10 from that at 145 cm⁻¹ (66% Se and 32% Ho). The lowest vibration that adds 0.1 or more is at 50 cm⁻¹ (72% Ag, 15% Ho and 13% Se), and adds 0.21. The polar vibrations' mean frequency, weighted by what each adds and taken over inverse squares, is 118 cm⁻¹. That leaves out those under 50 cm⁻¹, which together add only 0.10.", "The lowest optical vibration's kinetic energy is 77% Ag and 17% Se, and the highest one's 80% Se and 19% Ho.", "The remaining notes are on the crystal's structure and ground state.", "The crystal lies 8 meV per atom above another structure of this formula, one built by analogy with a form of HoAgTe₂, in space group P-42_1m."]}, "run_times": {"this_property": ["Our DFT code, r²SCAN DFPT Γ-point phonons, permittivity and Born charges with their ground state (16 atoms, 48 k-points, 960-point k-mesh for the field's response in a reduced basis): 36 min on 16 vCPUs (Intel Xeon)."]}}